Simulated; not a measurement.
{"fragment": "N2O", "formula": "N2O", "covered_by": "(EtCp)*, 3 in the cell, or 1.9 a nm²", "abbreviations": {"EtCp": "ethylcyclopentadienyl, C7H9"}, "face": "Ru(0001)", "about": "Part of a network of reactions for the thermal atomic layer deposition of Ru on itself. The slab was cut from the crystal at rev-vdW-DF2's lattice (a = 2.711, c = 4.276 Å), and is 6.4 Å thick, with its lowest 50% of atoms held. In rev-vdW-DF2's tests of this slab with Cl, CO and an adatom, a finer k-mesh than the energies' moved an energy of adsorption by up to 0.01 eV (0.5%), a wider cell (where the site was the same) by 0.01 eV (0.6%), and more held layers by 0.07 eV (3.3%), where the percentages are of those energies' mean size.", "method": "Plane-wave PAW DFT in our DFT code. rev-vdW-DF2 made the structures and vibrations, from starts that learned potentials proposed, and r²SCAN+rVV10, optB88-vdW and RPBE are single points on those structures. optB88-vdW is close kin to rev-vdW-DF2, so their agreement shows little. RPBE has no dispersion, so it binds large fragments too weakly, to the slab and to each other. A star marks what is adsorbed. Energies are electronic, with no zero-point energy unless they say so. PET-MAD ran with D3 dispersion. The slab is Ru100, with its lowest 50 atoms held, in a cell of 1.59 nm² by 25 Å, with a dipole correction. Its k-mesh is 2×2 shifted for structures and 3×3 shifted for energies, which are extrapolated from a Gaussian smearing of 0.2 eV. Each energy had a search for lower electronic states. rev-vdW-DF2's also tested for a magnet, and the other methods have spin only where it found one. In a bond or a structure the slab's atoms are marked (s) and the layer's (l), and z is from the slab's highest atom under the layer alone. Atoms count as bonded within 1.22 times the sum of their covalent radii plus 0.1 Å, and hollows of different stacking aren't told apart. Wavenumbers are with the slab held still, so by the reduced mass the stretch of a bond to one of its atoms is too low, by up to about half where that atom is much the lighter. The layer is held still too, so the stretch of a heavy atom's bond to one of its light atoms can be several times too low. The layer's copies are spectators, and whatever the equation names is added to them. Every structure has that same count, which stay whole on the slab but are arranged anew, and its energy is taken against the layer alone, as its own search arranged it, which needn't be the lowest way. What is added can squeeze the spectators into the rest of a small cell, which can cost more than on a wide face at this coverage. Only a metal atom that is added, bare or in a complex, may bond to spectators, and not if one of its ligands is their like. Any other bond to one counts as another species, and so as another step. Whether such a layer would form, or last at a process's temperature, isn't tested here.", "the_layer_alone_in_rev-vdW-DF2": {"copies_by_their_bonds": {"C to 1 Ru (×4); C to 2 Ru": 2, "C to 1 Ru (×5)": 1}}, "known_errors": ["Against 9 binding energies of H, O and small molecules on Ru, Rh and Ir, derived from measurements, the mean absolute error was 0.33 eV (29% of the mean size) in rev-vdW-DF2, 0.49 (43%) in r²SCAN+rVV10, 0.33 (29%) in optB88-vdW and 0.29 (25%) in RPBE. In rev-vdW-DF2, all of them were too strong. RPBE's error is mostly that of NH₃ and two alkanes, which it binds too weakly or not at all. In rev-vdW-DF2, 7 differences between them of over 0.2 eV (0.61 on average) were 25% off, and 100% had the right sign. So rev-vdW-DF2 missed our pass mark (0.2 eV and 25%, with differences under 50% off and 85% right in sign). Trends between faces are barely tested. No measured case had a halogen, a precursor or a large ligand, or was on Mo or a compound.", "That check is of clean faces. Among spectators only two values were checked, water's binding among O on Ru and CO's barrier to burning among O on Rh (with 0.44 of a layer, against the measured 0.5), and the mean absolute error was 0.18 eV (20% of the mean size) in rev-vdW-DF2, 0.33 (37%) in r²SCAN+rVV10, 0.18 (21%) in optB88-vdW and 0.27 (30%) in RPBE. These are too few for a pass.", "A lower arrangement may exist. A fragment that is no step's reactant has seldom had such a start.", "Of 161 random states and tops on covered faces, a search twice as long from another seed found one lower by over 0.1 eV for 29 (18%), by 1.12 eV at most, and only a higher one for 25. It found one for 1 of the 2 that had none.", "In 14 random cases with no spin in the narrower cells, VASP's r²SCAN+rVV10 gave the saddles' heights over their two ends within 0.008 eV of this program's on average (1.0% of their mean size), and 0.04 eV at worst."], "search": "The learned potential PET-MAD relaxed 56 starts, and then 32 changes to the lowest. The starts brought the free molecule down onto the layer or into a hole in it, or took its poses from the clean face, so a lower form may lie behind a barrier. Another learned potential relaxed the lowest again. DFT relaxed 5 of the proposed structures.", "reaction": "N2O(g) → N2O*", "its_energy_eV": {"covered": {"rev-vdW-DF2": -1.59, "r²SCAN+rVV10": -1.86, "optB88-vdW": -1.57, "RPBE": -0.08, "range": "1.78 eV, 140% of their mean size (0.29 eV without RPBE)", "signs": "agree"}}, "entrance": "PET-MAD pressed the molecule through the layer onto the slab and lifted it off in several ways, and DFT relaxed only the highest point of the lowest one or two, with the height of its centre held and springs that keep its bonds from stretching far, which can raise it. A point whose layer then moved by over 0.8 Å is passed over, so the easiest way in may be lower. It lay 6.6 Å from the slab, and at 0.04 eV against the free molecule in rev-vdW-DF2. So no clear barrier over the gas was seen, but the potential may hide one further in. The layer moved by up to 0.4 Å in that relaxation, so a point further in may lie higher.", "in_rev-vdW-DF2": {"bonded": "N to 3 Ru; N to 1 Ru; O to 1 Ru", "bonds_to_the_slab_Å": {"N1–Ru(s)": [1.99, 2.08, 2.13], "N2–Ru(s)": [2.14], "O3–Ru(s)": [2.11]}, "own_bonds_Å": {"N1–N2": 1.37, "N2–O3": 1.4}, "bader_charge_e": -1.31, "bader_charges_e": {"N1": -0.63, "N2": -0.04, "O3": -0.64}, "work_function_eV": {"the_layer_alone": 3.76, "with_it": 3.83}, "wavenumbers_cm-1": "166 194 306 340 438 460 666 697 862", "to_the_nearest_spectators_Å": ["O3–H(l) 2.38", "O3–H(l) 2.47", "N2–H(l) 2.70"], "structure_Å": "N1 0.00 0.00 1.19; N2 -0.33 1.14 1.88; O3 -1.72 1.33 1.89; Ru(s) -1.22 -0.86 -0.14; Ru(s) 1.55 -0.80 -0.03; Ru(s) 0.18 1.58 -0.15; Ru(s) -2.47 1.53 -0.07; H(l) -2.96 3.28 2.46; H(l) -3.97 0.48 2.48; H(l) 0.73 3.56 2.43"}, "notes": ["So that value says nothing of the layer's effect, and isn't given."], "run_times": ["a search for a fragment's layers with the learned potential PET-MAD (244 atoms): 4,527 s on 16 vCPUs (AMD EPYC).", "anneals by molecular dynamics, and relaxations with a learned potential, and not DFT (148 atoms): 138 s on one shared H100.", "relaxations with a learned potential, and not DFT, 2 runs (148 to 151 atoms): 2 to 3 s each on one shared H100.", "rev-vdW-DF2 relaxation of a slab in our DFT code, 9 runs (148 to 151 atoms): 481 to 1,899 s each on 16 vCPUs (AMD EPYC, Intel Xeon).", "rev-vdW-DF2 single point on a slab in our DFT code, with a search for lower electronic states, 5 runs (148 to 151 atoms): 71 to 1,175 s each on 16 vCPUs (AMD EPYC).", "a search for a fragment's poses with the learned potential PET-MAD (103 atoms): 631 s on 16 vCPUs (AMD EPYC).", "a search for a fragment's poses among spectators with the learned potential PET-MAD (151 atoms): 1,243 s on 16 vCPUs (AMD EPYC).", "r²SCAN+rVV10 single point on a slab in our DFT code, with a search for lower electronic states, 3 runs (148 to 151 atoms): 371 to 627 s each on 16 vCPUs (AMD EPYC, Intel Xeon).", "optB88-vdW single point on a slab in our DFT code, with a search for lower electronic states, 3 runs (148 to 151 atoms): 160 to 269 s each on 16 vCPUs (AMD EPYC).", "RPBE single point on a slab in our DFT code, with a search for lower electronic states, 3 runs (148 to 151 atoms): 97 to 218 s each on 16 vCPUs (AMD EPYC).", "rev-vdW-DF2 force constants of an adsorbate by finite differences in our DFT code (151 atoms): 1,087 s on 16 vCPUs (Intel Xeon).", "rev-vdW-DF2 relaxation with a molecule's height held in our DFT code, with the learned potential PET-MAD choosing the steps, 2 runs (151 atoms): 296 to 355 s each on 16 vCPUs (AMD EPYC)."]}